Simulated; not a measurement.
{"material": "amorphous Al₀.₇Nb₀.₃O₁.₈ on Ga₂AsSb", "family": "amorphous insulators on silicon, germanium and other cubic channels", "design": {"channel": "Ga2AsSb", "host": "Al", "guest": "Nb", "share": 0.3, "nitrogen": 0}, "what": "one cell of amorphous Al₀.₇Nb₀.₃O₁.₈", "formula": "Al28Nb12O72", "method": "Quenched from the melt with the learned potential PET-MAD, which also gave the vibrations, and relaxed with its cell in r²SCAN (our DFT code). The gap with vibrations is from one snapshot, so its difference from the gap at rest is noisy. A gap is at Γ. It passes over one filled level for every 20 anions, and up to as many empty ones that are spread over fewer than ten atoms. The number of empty levels that are passed over is 2 in r²SCAN, 2 in HSE06, and in dielectric-dependent PBE0 2 at rest and 3 in the snapshot. So those four gaps may not all end on the same level. With 2 empty levels passed over in each, and the same filled ones, the gaps would be 3.81, 4.92, 6.36 and 5.65 eV. Our DFT code is version 0.2.0, and VASP is version 6.6.1, in our patched build r10. PET-MAD gives forces in two ways, as the gradient of its energy and by a quicker direct prediction, which needn't agree with it. This cell was quenched with the gradient, and the glasses in the method's own check against measurements with the direct forces. The optical permittivity is from r²SCAN in VASP.", "check_against_measurements": {"summary": "This method failed its check, against internal photoemission from one group on 12 channels and photoemission from seven groups on silicon. Between channels, a change in the insulator's conduction edge over the channel's valence edge was 0.68 eV off (root mean square), where 0.5 was allowed and predicting no change gives 0.70. A change of insulator was 0.69 eV off for electrons, against 0.64, and 0.87 for holes, against 0.92. Without silica, both were about twice as far off as predicting no change. Against internal photoemission, the conduction edges of insulators other than silica lay 0.5 eV too low on silicon, on average, and 0.5 eV too high on germanium. Barriers for holes were 0.7 eV too high on average, and Al₂O₃'s and HfO₂'s on silicon 0.9 to 2.3 eV too high. Nine of the alloy channels weren't compared, SiGe among them. The channel's gap, which the barrier for electrons subtracts, is unchecked, as are the density, the permittivity and the bonds.", "properties": {}}, "caveats": ["By our own rule, a cell is partly crystallised if its cations' strongest Bragg peak is over half a perfect crystal's. Glassy ones have 0.15 to 0.4 of it, and some lie between.", "The hybrid's gaps of these glasses can miss those of real films by about 2 eV either way. Silica's is 9.9 eV against a measured 8.9 (Afanas'ev and Stesmans, 2000)."], "quench_ps": 13.8, "partly_crystallised": false, "density_g_cm3": 3.402, "optical_permittivity_zz": 3.123, "gap_ev": {"r2scan": 3.811, "hse06": 4.922, "dielectric_dependent_pbe0": 6.362, "dielectric_dependent_pbe0_with_vibrations": 5.678}, "cations": {"Al": {"anions_around": 4.464, "median_bond_angstrom": 1.801}, "Nb": {"anions_around": 5.667, "median_bond_angstrom": 1.973}}, "largest_force_left_ev_angstrom": 0.034, "structure_from_learned_potential": {"lattice_angstrom": [[11.42, 0.0, 0.0], [0.0, 11.42, 0.0], [0.0, 0.0, 11.42]], "sites_fractional": [["Nb", 0.6002, 0.268, 0.4873], ["Al", 0.435, 0.8668, 0.0205], ["O", 0.3508, 0.8427, 0.1534], ["Al", 0.079, 0.4803, 0.5614], ["O", 0.2386, 0.4854, 0.0353], ["O", 0.3234, 0.9993, 0.5601], ["Nb", 0.4812, 0.5044, 0.726], ["Nb", 0.211, 0.8759, 0.214], ["Nb", 0.548, 0.074, 0.2143], ["O", 0.2624, 0.8952, 0.3804], ["Al", 0.2058, 0.8881, 0.533], ["O", 0.1457, 0.1675, 0.6973], ["O", 0.7095, 0.6473, 0.8937], ["O", 0.6756, 0.3998, 0.0486], ["O", 0.6406, 0.1893, 0.3556], ["O", 0.875, 0.0283, 0.3567], ["O", 0.5689, 0.2437, 0.1567], ["O", 0.7399, 0.6139, 0.1315], ["O", 0.5114, 0.907, 0.685], ["Nb", 0.4093, 0.4799, 0.3277], ["O", 0.5803, 0.8395, 0.9988], ["O", 0.0731, 0.9787, 0.5343], ["O", 0.0017, 0.8174, 0.7446], ["Nb", 0.2441, 0.1902, 0.2879], ["O", 0.4715, 0.4694, 0.9334], ["Al", 0.3528, 0.7185, 0.8529], ["O", 0.4404, 0.4785, 0.1606], ["O", 0.6989, 0.4342, 0.2951], ["O", 0.6257, 0.1038, 0.7498], ["O", 0.7128, 0.7595, 0.3687], ["O", 0.1284, 0.2791, 0.1749], ["Al", 0.701, 0.3256, 0.1889], ["Nb", 0.6655, 0.9701, 0.6805], ["Al", 0.9319, 0.4836, 0.3858], ["O", 0.1157, 0.876, 0.0696], ["O", 0.1839, 0.3933, 0.6175], ["Al", 0.1471, 0.8432, 0.8007], ["Al", 0.0, 0.723, 0.6175], ["O", 0.0755, 0.5939, 0.6691], ["Al", 0.5089, 0.7446, 0.6171], ["Al", 0.7365, 0.5349, 0.999], ["Nb", 0.1889, 0.334, 0.0119], ["O", 0.9256, 0.9703, 0.9235], ["O", 0.9624, 0.3158, 0.7418], ["O", 0.4651, 0.5942, 0.5923], ["O", 0.3418, 0.2777, 0.0624], ["Al", 0.1052, 0.1296, 0.5563], ["O", 0.1457, 0.1504, 0.9768], ["O", 0.1351, 0.7398, 0.2636], ["Al", 0.3985, 0.964, 0.4256], ["Al", 0.8881, 0.2875, 0.6039], ["O", 0.1508, 0.9839, 0.8524], ["O", 0.4658, 0.0196, 0.0921], ["O", 0.505, 0.7091, 0.7796], ["Al", 0.4877, 0.1941, 0.7391], ["Al", 0.8827, 0.9045, 0.7966], ["O", 0.95, 0.1576, 0.5465], ["Al", 0.835, 0.0884, 0.2192], ["Al", 0.9589, 0.3962, 0.8745], ["O", 0.8462, 0.9986, 0.679], ["Al", 0.171, 0.575, 0.7907], ["O", 0.6588, 0.7658, 0.5813], ["O", 0.5217, 0.2369, 0.8934], ["O", 0.5375, 0.6066, 0.3172], ["O", 0.1651, 0.1825, 0.4254], ["O", 0.833, 0.2427, 0.1913], ["O", 0.2976, 0.5847, 0.3765], ["O", 0.8513, 0.6437, 0.6502], ["O", 0.4572, 0.3479, 0.7025], ["O", 0.0662, 0.5523, 0.4261], ["Al", 0.7848, 0.7061, 0.5126], ["Al", 0.7719, 0.5771, 0.7664], ["O", 0.7301, 0.8604, 0.8009], ["O", 0.5371, 0.957, 0.3402], ["O", 0.7069, 0.9742, 0.5119], ["O", 0.3931, 0.6931, 0.9988], ["O", 0.949, 0.4009, 0.5193], ["Al", 0.2206, 0.1243, 0.833], ["O", 0.3659, 0.8765, 0.8731], ["Al", 0.3642, 0.9533, 0.7192], ["Al", 0.3806, 0.5505, 0.0379], ["O", 0.8425, 0.4906, 0.8824], ["Al", 0.6207, 0.7698, 0.8769], ["O", 0.512, 0.1688, 0.5768], ["Al", 0.137, 0.3198, 0.738], ["O", 0.2403, 0.2858, 0.853], ["O", 0.1274, 0.7527, 0.5148], ["O", 0.9969, 0.3392, 0.0115], ["O", 0.3158, 0.3427, 0.3069], ["Al", 0.9728, 0.3162, 0.164], ["O", 0.1852, 0.7106, 0.8641], ["O", 0.3257, 0.5716, 0.785], ["Nb", 0.694, 0.6011, 0.2871], ["O", 0.3866, 0.1076, 0.3246], ["O", 0.6461, 0.5013, 0.7261], ["O", 0.4674, 0.8247, 0.4867], ["O", 0.1906, 0.0493, 0.206], ["Nb", 0.4994, 0.326, 0.0177], ["O", 0.2496, 0.8464, 0.6837], ["O", 0.9602, 0.0684, 0.1361], ["Al", 0.6139, 0.8575, 0.4355], ["O", 0.902, 0.8151, 0.5206], ["O", 0.8187, 0.5841, 0.4171], ["Al", 0.1641, 0.6644, 0.3916], ["O", 0.1033, 0.4483, 0.8491], ["O", 0.7378, 0.2905, 0.5766], ["O", 0.6998, 0.0344, 0.1764], ["Nb", 0.0531, 0.0155, 0.0154], ["O", 0.9449, 0.4366, 0.2466], ["O", 0.5039, 0.3966, 0.4394], ["Nb", 0.8958, 0.9879, 0.5094], ["O", 0.3663, 0.0981, 0.7774]]}, "structure_after_r2scan": {"lattice_angstrom": [[11.296, -0.163, 0.129], [-0.163, 11.656, 0.105], [0.129, 0.105, 11.21]], "sites_fractional": [["Nb", 0.6002, 0.2807, 0.4881], ["Al", 0.4372, 0.8594, 0.0229], ["O", 0.3496, 0.8381, 0.1575], ["Al", 0.075, 0.4846, 0.5646], ["O", 0.2391, 0.4789, 0.0346], ["O", 0.3279, 0.999, 0.563], ["Nb", 0.4778, 0.5014, 0.7254], ["Nb", 0.2085, 0.8801, 0.213], ["Nb", 0.5429, 0.0717, 0.2047], ["O", 0.2623, 0.9007, 0.381], ["Al", 0.2059, 0.891, 0.5373], ["O", 0.1502, 0.1721, 0.6926], ["O", 0.7077, 0.6392, 0.8932], ["O", 0.6731, 0.3967, 0.0577], ["O", 0.6486, 0.2142, 0.3491], ["O", 0.8779, 0.028, 0.356], ["O", 0.5628, 0.2376, 0.1545], ["O", 0.7478, 0.6113, 0.1286], ["O", 0.5122, 0.9056, 0.6865], ["Nb", 0.4057, 0.4827, 0.3288], ["O", 0.583, 0.8294, 0.0032], ["O", 0.0749, 0.981, 0.5394], ["O", 0.001, 0.8146, 0.7504], ["Nb", 0.2488, 0.192, 0.276], ["O", 0.475, 0.4695, 0.9277], ["Al", 0.3508, 0.7154, 0.8557], ["O", 0.4436, 0.4741, 0.1581], ["O", 0.699, 0.4381, 0.3008], ["O", 0.6267, 0.1036, 0.7513], ["O", 0.7144, 0.7611, 0.3619], ["O", 0.1251, 0.2763, 0.1742], ["Al", 0.6938, 0.3165, 0.2098], ["Nb", 0.6656, 0.9716, 0.6856], ["Al", 0.9298, 0.4887, 0.3865], ["O", 0.1153, 0.8769, 0.0662], ["O", 0.1836, 0.3992, 0.6097], ["Al", 0.1474, 0.8413, 0.8097], ["Al", 0.9998, 0.7225, 0.6216], ["O", 0.071, 0.5929, 0.6756], ["Al", 0.5062, 0.742, 0.6167], ["Al", 0.737, 0.5284, 0.0004], ["Nb", 0.186, 0.3318, 0.006], ["O", 0.9243, 0.9673, 0.9264], ["O", 0.9636, 0.3104, 0.7415], ["O", 0.4586, 0.5951, 0.5922], ["O", 0.3384, 0.2738, 0.0674], ["Al", 0.1053, 0.1306, 0.5534], ["O", 0.1402, 0.1535, 0.9688], ["O", 0.1247, 0.7498, 0.2692], ["Al", 0.4017, 0.9635, 0.4262], ["Al", 0.8884, 0.2846, 0.6031], ["O", 0.1542, 0.9842, 0.849], ["O", 0.4673, 0.0116, 0.0815], ["O", 0.5044, 0.707, 0.7805], ["Al", 0.491, 0.1956, 0.739], ["Al", 0.8829, 0.9007, 0.7995], ["O", 0.9503, 0.1588, 0.5436], ["Al", 0.8346, 0.0931, 0.2208], ["Al", 0.9556, 0.391, 0.8729], ["O", 0.8497, 0.9986, 0.6831], ["Al", 0.1674, 0.5749, 0.7965], ["O", 0.6576, 0.7634, 0.5773], ["O", 0.5238, 0.2432, 0.8922], ["O", 0.5358, 0.6065, 0.3144], ["O", 0.1693, 0.1766, 0.4171], ["O", 0.8333, 0.2449, 0.1985], ["O", 0.2923, 0.5868, 0.3695], ["O", 0.8513, 0.6462, 0.647], ["O", 0.46, 0.3468, 0.6978], ["O", 0.0608, 0.5623, 0.431], ["Al", 0.7856, 0.7092, 0.508], ["Al", 0.7713, 0.574, 0.7638], ["O", 0.729, 0.8559, 0.8011], ["O", 0.542, 0.9618, 0.3418], ["O", 0.7085, 0.9722, 0.5141], ["O", 0.3923, 0.6872, 0.0026], ["O", 0.946, 0.4033, 0.5199], ["Al", 0.222, 0.1263, 0.8286], ["O", 0.3655, 0.8708, 0.8773], ["Al", 0.3649, 0.9522, 0.7241], ["Al", 0.3825, 0.5452, 0.0354], ["O", 0.8416, 0.4859, 0.8785], ["Al", 0.6218, 0.7606, 0.8795], ["O", 0.5139, 0.1728, 0.5736], ["Al", 0.1419, 0.3204, 0.7332], ["O", 0.2479, 0.2876, 0.8473], ["O", 0.1289, 0.7554, 0.5197], ["O", 0.995, 0.3382, 0.0127], ["O", 0.3164, 0.3425, 0.308], ["Al", 0.9721, 0.32, 0.169], ["O", 0.1819, 0.7073, 0.8696], ["O", 0.3224, 0.57, 0.7901], ["Nb", 0.6955, 0.6016, 0.2856], ["O", 0.3916, 0.1085, 0.3136], ["O", 0.6436, 0.5046, 0.7178], ["O", 0.4653, 0.8238, 0.4864], ["O", 0.1926, 0.05, 0.196], ["Nb", 0.4994, 0.3276, 0.0196], ["O", 0.2508, 0.8441, 0.6878], ["O", 0.9594, 0.0711, 0.1351], ["Al", 0.6157, 0.856, 0.4328], ["O", 0.9046, 0.8185, 0.5198], ["O", 0.8181, 0.5885, 0.4159], ["Al", 0.164, 0.6708, 0.393], ["O", 0.1052, 0.4411, 0.8486], ["O", 0.7362, 0.2945, 0.5817], ["O", 0.6997, 0.041, 0.1739], ["Nb", 0.0529, 0.0154, 0.0155], ["O", 0.9511, 0.4405, 0.2475], ["O", 0.4992, 0.4032, 0.4435], ["Nb", 0.8975, 0.9857, 0.5106], ["O", 0.37, 0.0959, 0.7793]]}, "run_times": ["r²SCAN and HSE06 on the channel's crystal in our DFT code (8 atoms): 91 s on 16 vCPUs (AMD EPYC).", "melt and quench of the insulator on the channel with PET-MAD, 10 runs (257 atoms): 615 to 1,809 s each on 16 vCPUs (AMD EPYC, Intel Xeon).", "r²SCAN relaxation of the stack in our DFT code, 10 runs (257 atoms): 225 to 417 s each on 16 vCPUs (AMD EPYC, Intel Xeon).", "melt, quench and vibrations of the glass with PET-MAD, on its energy's gradient, 6 runs (112 atoms): 5,863 to 6,122 s each on 4 vCPUs (AMD EPYC).", "r²SCAN relaxation of the glass in our DFT code, 6 runs (112 atoms): 132 to 457 s each on 16 vCPUs (AMD EPYC).", "levels of the glass in our DFT code, once with HSE06 and twice with dielectric-dependent PBE0, 6 runs (112 atoms): 163 to 801 s each on 16 vCPUs (AMD EPYC, Intel Xeon)."]}